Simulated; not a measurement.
{"formula": "La2IrPtZn", "space_group": "P4/nmm", "property": "orbital make-up of the electronic states", "method": {"name": "r²SCAN, with Löwdin's projections of the states", "program": "our DFT code", "known_error": "In our tests on 61 crystals, our DFT code and VASP agreed within 0.05 eV on a centre and 1 point on a share nine times in ten, but another choice of orbitals often changes a share by 10 to 60% of itself, and typically moves a centre by 0.1 eV, or by 0.3 for an early metal's d and 0.7 for a metal's p."}, "notes": ["Our DFT code projects the states on free atoms' orbitals, made orthogonal by Löwdin's method, and our own script averages over energy, so counts and shares are approximate.", "A shell's centre is the mean energy of the middle 80% of its filled states, over all its element's atoms, and its marks are the means around their 10% and 90% points. Its count includes its share of the bonds, so a formally empty shell has one too.", "In our tests against measurement (in arXiv:1505.05245 and arXiv:2007.11150), r²SCAN put the d states of Zn and Cd 1.6 to 3.2 eV too high.", "Energies are from the Fermi level, and states are counted down to −12 eV, or −17 for La 5d and Zn 3d. A shell may have gaps between its marks, so its centre is a mean and needn't be a level. Weight in a distant band can pull a mark far out, and the centre too.", "Densities of states are of both spins, and are converged to about 5%, except beside narrow peaks and in dips. Those at the Fermi level are averaged over about 0.1 eV, so beside a steep edge they take in its tail.", "The rest of the states lies in shells that aren't named, such as most elements' outer s, or in no orbital, as between the atoms. Most metals' empty p shells aren't projected on, so their neighbours' counts and shares take in part of that weight.", "The d shell of La is wide enough to take in part of the neighbours' states, so its weight in the filled states and at the Fermi level can be too high.", "The f shell of La is empty in the free atom, so its count is mixed in from other states, and its weight in the filled states and at the Fermi level depends much on the projection.", "These states are calculated without spin–orbit coupling, which would split Ir 5d and Pt 5d."], "structure": {"origin_choice": 2, "cell": {"a": 4.181, "c": 13.645}, "sites": [["La", "2c", 0.25, 0.25, 0.1898], ["La", "2c", 0.25, 0.25, 0.6091], ["Ir", "2c", 0.25, 0.25, 0.3885], ["Pt", "2c", 0.25, 0.25, 0.8823], ["Zn", "2a", 0.75, 0.25, 0]], "relaxed_in": "r²SCAN", "starting_structure": "a calculated one from the Alexandria database"}, "values": {"filled_shells": {"La 5d": {"electrons_per_atom": 2.1, "centre_eV": -2.54, "lower_mark_eV": -4.5, "upper_mark_eV": -0.5}, "La 4f": {"electrons_per_atom": 0.2, "centre_eV": -2.05, "lower_mark_eV": -3.3, "upper_mark_eV": -0.5}, "Ir 5d": {"electrons_per_atom": 8.1, "centre_eV": -2.31, "lower_mark_eV": -3.1, "upper_mark_eV": -1.6}, "Pt 5d": {"electrons_per_atom": 9.1, "centre_eV": -3.27, "lower_mark_eV": -4.6, "upper_mark_eV": -2.4}, "Zn 3d": {"electrons_per_atom": 10.0, "centre_eV": -7.48, "lower_mark_eV": -7.7, "upper_mark_eV": -7.0}}, "states_at_the_fermi_level_per_eV_per_atom": 0.44, "mean_states_per_eV_per_atom_in_ranges_from_the_fermi_level": {"−1.5 to 0 eV": 0.43, "−0.3 to 0 eV": 0.5, "0 to 0.3 eV": 0.45, "0 to 1.5 eV": 0.67}, "shares_at_the_fermi_level_percent": {"La 5d": 49, "Pt 5d": 7, "Ir 5d": 5, "La 4f": 5, "the rest": 35}, "states_at_the_fermi_level_per_eV_per_atom_of_its_element": {"La 5d": 0.54, "La 4f": 0.051, "Ir 5d": 0.11, "Pt 5d": 0.15, "Zn 3d": 0.005}}, "ground_state": {"method": "r²SCAN", "program": "our DFT code", "energy_above_hull_meV_per_atom": 68, "magnetic_order": "none"}, "notes_on_the_results": {"notes": ["Within 1.5 eV of the Fermi level the density of states, per eV and atom and averaged over about 0.1 eV, is highest (1.25) at the upper end of that range. Within 1.5 eV of the Fermi level it is lowest (0.24) at −0.50 eV."]}, "run_times": {"this_property": ["Our DFT code, r²SCAN single point with density of states (10 atoms, 243 k-points, 1,280-point k-mesh for the density of states): 19 s on 16 vCPUs (AMD EPYC)."]}}